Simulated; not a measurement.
{"formula": "Pt2ZnGa4", "space_group": "R-3m", "property": "orbital make-up of the electronic states", "method": {"name": "r²SCAN, with Löwdin's projections of the states", "program": "our DFT code", "known_error": "In our tests on 61 crystals, our DFT code and VASP agreed within 0.05 eV on a centre and 1 point on a share nine times in ten, but another choice of orbitals often changes a share by 10 to 60% of itself, and typically moves a centre by 0.1 eV, or by 0.3 for an early metal's d and 0.7 for a metal's p."}, "notes": ["Our DFT code projects the states on free atoms' orbitals, made orthogonal by Löwdin's method, and our own script averages over energy, so counts and shares are approximate.", "A shell's centre is the mean energy of the middle 80% of its filled states, over all its element's atoms, and its marks are the means around their 10% and 90% points. Its count includes its share of the bonds, so a formally empty shell has one too.", "In our tests against measurement (in arXiv:1505.05245 and arXiv:2007.11150), r²SCAN put the d states of Zn and Cd 1.6 to 3.2 eV too high.", "Energies are from the Fermi level, and states are counted down to −12 eV, or −17 for Zn 3d, Ga 4s and Ga 4p. A shell may have gaps between its marks, so its centre is a mean and needn't be a level. Weight in a distant band can pull a mark far out, and the centre too.", "Densities of states are of both spins, and are converged to about 5%, except beside narrow peaks and in dips. Those at the Fermi level are averaged over about 0.1 eV, so beside a steep edge they take in its tail.", "The rest of the states lies in shells that aren't named, such as most elements' outer s, or in no orbital, as between the atoms. Most metals' empty p shells aren't projected on, so their neighbours' counts and shares take in part of that weight.", "These states are calculated without spin–orbit coupling, which would split Pt 5d."], "structure": {"cell": {"a": 4.057, "c": 26.173}, "sites": [["Pt", "6c", 0, 0, 0.0967], ["Zn", "3a", 0, 0, 0], ["Ga", "6c", 0, 0, 0.1957], ["Ga", "6c", 0, 0, 0.3925]], "relaxed_in": "r²SCAN", "starting_structure": "a calculated one from the Alexandria database"}, "values": {"filled_shells": {"Pt 5d": {"electrons_per_atom": 9.0, "centre_eV": -4.04, "lower_mark_eV": -6.0, "upper_mark_eV": -2.4}, "Zn 3d": {"electrons_per_atom": 9.9, "centre_eV": -7.55, "lower_mark_eV": -7.9, "upper_mark_eV": -7.0}, "Ga 4s": {"electrons_per_atom": 1.2, "centre_eV": -6.48, "lower_mark_eV": -9.6, "upper_mark_eV": -1.5}, "Ga 4p": {"electrons_per_atom": 2.1, "centre_eV": -3.77, "lower_mark_eV": -8.2, "upper_mark_eV": -0.5}}, "states_at_the_fermi_level_per_eV_per_atom": 0.42, "mean_states_per_eV_per_atom_in_ranges_from_the_fermi_level": {"−1.5 to 0 eV": 0.38, "−0.3 to 0 eV": 0.38, "0 to 0.3 eV": 0.37, "0 to 1.5 eV": 0.31}, "shares_at_the_fermi_level_percent": {"Ga 4p": 65, "Pt 5d": 17, "Ga 4s": 10, "the rest": 9}, "states_at_the_fermi_level_per_eV_per_atom_of_its_element": {"Pt 5d": 0.24, "Zn 3d": 0.01, "Ga 4s": 0.071, "Ga 4p": 0.48}}, "ground_state": {"method": "r²SCAN", "program": "our DFT code", "energy_above_hull_meV_per_atom": 62, "magnetic_order": "none"}, "notes_on_the_results": {"notes": ["Within 1.5 eV of the Fermi level the density of states, per eV and atom and averaged over about 0.1 eV, is highest (0.49) at −0.60 eV. Within 1.5 eV of the Fermi level it is lowest (0.27) at +1.45 eV."]}, "run_times": {"this_property": ["Our DFT code, r²SCAN single point with density of states (7 atoms, 10×10×10 k-mesh, 19×19×19 k-mesh for the density of states): 27 s on 16 vCPUs (AMD EPYC)."]}}